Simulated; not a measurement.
{"formula": "CrBr2·2H2O", "space_group": "C2/m", "property": "magnetic ground state among collinear orders", "method": {"name": "r²SCAN+U+rVV10 (U = 1 eV on Cr)", "program": "dft", "known_error": "On oxides and halides with a U in our tests, it told rightly whether a magnet has a net moment or is an antiferromagnet in 158 of 184, missed measured ordered moments by 0.3 μB on average, and gave an order to 10 of 11 that really have none. Its competing phases and elements may have used any of our builds. Put on one zero, their energies agreed within 0.13 meV per atom in nine of ten, but about one magnetic run in fifty ended in another state."}, "notes": ["The moments are spins alone, and a site's is that within a sphere whose radius is about 0.4 of its atom's shortest bond.", "In our tests on oxides, the gap in r²SCAN with a U missed measured ones by 0.5 eV on average, and was about as often too wide as too narrow."], "caution": "Some of these results are doubtful; see the notes after them.", "structure": {"cell": {"a": 7.602, "b": 8.499, "c": 3.909, "beta": 95.6}, "sites": [["Cr", "2a", 0, 0, 0], ["O", "4g", 0, 0.2376, 0], ["H", "8j", 0.0792, 0.3051, 0.1471], ["Br", "4i", 0.2511, 0, 0.5741]], "relaxed_in": "r²SCAN+U+rVV10 (U = 1 eV on Cr)", "starting_structure": "a calculated one from the Open Quantum Materials Database"}, "values": {"magnetic_order": "ferromagnetic", "kind_of_order_is_decided_in_this_method": true, "net_moment_μB_per_formula_unit": 4.0, "magnetisation_T": 0.37, "site_moments_μB": {"Cr": 3.12}, "list_of_orders": [{"order": "parallel spins", "energy_meV_per_magnetic_atom": 0}, {"order": "spins opposed in none of the Cr–Cr pairs at 3.91 Å and half at 5.70 Å", "energy_meV_per_magnetic_atom": 0.9}, {"order": "spins opposed in none of the Cr–Cr pairs at 3.91 Å and 3/4 at 5.70 Å", "energy_meV_per_magnetic_atom": 1.4}, {"order": "spins opposed in none of the Cr–Cr pairs at 3.91 Å and all at 5.70 Å", "energy_meV_per_magnetic_atom": 1.9}, {"order": "spins opposed in all of the Cr–Cr pairs at 3.91 Å and all at 5.70 Å", "energy_meV_per_magnetic_atom": 3.3}]}, "ground_state": {"method": "r²SCAN+U+rVV10", "program": "dft", "energy_above_hull_meV_per_atom": 9}, "notes_on_the_results": {"notes": ["By their coarse meshes of k-points, the list's energies can be several meV off.", "This is the lowest state found from seven collinear starts. The list's distances and energies, per Cr, are from rougher runs with fewer k-points, on the structure relaxed from parallel spins. With the full k-points, and relaxed only where that promised a gain, the best other state lies 1.0 meV per Cr higher. The list leaves out further states, from +3.5 up.", "The electrons with a U may settle in several states, and this is the lowest that a search found in this cell."]}}